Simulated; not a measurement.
{"property": "capture of carriers at a defect's level", "host": "4H-SiC", "formula": "SiC", "space_group": "P6_3mc", "defect": "As on a site of Si next to an interstitial C", "symbol": "As_Si–C_i", "level": "(+2/+1)", "lies_on": "the hexagonal site of Si", "method": "Every value is calculated by DFT, and not measured, in our plane-wave PAW DFT code. Each is under its method's name: the screened hybrid HSE06; DD-r²SCAN, which is r²SCAN with a share of 1/ε∞ = 0.151 of unscreened exact exchange; the middle-range hybrid HISS; or plain r²SCAN, whose gap is too narrow. The cell has 160 sites, on r²SCAN's lattice, with a shifted 2×2×2 k-mesh and smooth cutoffs centred on 390 eV (HSE06, DD-r²SCAN, HISS and r²SCAN). Each charge's start came from a search of many sites, shapes and spins in r²SCAN and HSE06, on an earlier build. HSE06 relaxed those starts. To find two states that a downhill path joins, one charge's structure is then given the other charge and relaxed. Each method relaxed both states at those spins, and followed each along the line through the minima, with closed shells kept unpolarised. Lower electronic states were searched for at both minima's structures, and not at the other points. The points take a looser SCF tolerance than the default, which moved a test's energy by under 0.2 meV. Where the carrier leaves its orbital on the defect, the difference of the two curves is extended as a straight line. Levels have Kumagai and Oba's correction (Phys. Rev. B 89, 195205), and count from that method's own band edges. The ions beyond the cell are added, as a second vibration that a point charge displaces, to the relaxation energies, Huang–Rhys factors, light, barriers and cross-sections. Cross-sections follow Alkauskas, Yan and Van de Walle (Phys. Rev. B 90, 075202), on each method's anharmonic curves. All take HSE06's electron–phonon coupling with the bands within 26 meV of the edge, uncorrected for the cell's charge, and a point charge's Sommerfeld factor at HSE06's harmonic mean mass. That analysis is by our own code. There is no spin–orbit coupling, dispersion term, vibrational entropy or narrowing of the gap by vibrations.", "lab_check": {"result": "This kind missed most of the marks that were set before it was compared with measurements. Only its levels passed. The figures are HSE06's, mostly for Si, Ge and GaN, and no gate oxide or silicon nitride was checked.", "levels": "Passed in HSE06 and DD-r²SCAN, and missed in the other two. 55 of 57 were found, and missed by 0.13 eV on average (10% of the gap), and by up to 0.67. DD-r²SCAN's missed by 0.13, HISS's by 0.18 and r²SCAN's by 0.28. Differences within a host missed by 0.14 eV, which is 90% of their mean size, though those over 0.2 eV had the right sign in 93% of pairs. The only three in oxides (Ga₂O₃ and ZnO) were all about 0.4 eV too shallow (34 to 71% of their depth). HSE06's gaps of GaN and AlN are 8% too narrow, and the other hybrids' 5 to 16% too wide. Oxides' gaps may be further off.", "relaxation_energies": "Missed. 20 were too large by 0.17 eV on average (53% of the measured mean), as an offset and not a factor, and the other hybrids' were larger still. In GaN about 0.07 eV of that comes from how the measured ones are defined. Changes within a host were good to 28%, and those over 0.1 eV had the right sign in 96% of pairs. Ten phonon energies were 37% too low, largely as they leave out the ions beyond the cell.", "light": "Missed. All 16 energies were too low, by 0.45 eV on average (17%; DD-r²SCAN's missed by 12% and HISS's by 11%) and by up to 1.3 in ZnO, though changes over 0.2 eV within a host all had the right sign. Ten widths in GaN were within 11% on average, but their order was unreliable.", "cross_sections": "Missed badly. 30 of 44 got a value. The 16 that release under three times their relaxation energy were off by a median factor of 10, and by up to 10⁵. The other 14 were off by a median factor of about 6,000, and by up to 10¹⁰ or more, nearly all too low, as were all 7 at attractive centres.", "barriers": "Missed. The cross-sections' own had a value for only 11, which missed by 0.02 eV on average, or as much as their size. Of the 16 classical barriers on the curves, 8 were under 0.1 eV, and the rest were 0.12 to 2.3 eV. So a high barrier or a small cross-section here doesn't show that the real capture is slow."}, "known_error": "A random sample, of 69 levels of 25 defects, was repeated in HSE06 in a cell about twice as large, at one k-point. In gaps over 2 eV the levels moved by 0.3% of the gap on average, the relaxation energies by 1.5% of their mean and the barriers by 5% of theirs. In narrower gaps those were 1.3%, 7% and 27%, the last mostly in a few cases. Cross-sections typically moved under twofold, but at worst by over 10⁵ (in Ge). By the later, fuller set of those repeats, about one in nine distances between the minima, and one in seven Huang–Rhys factors, moved by 10% or more. Searching 26 crossings in all coordinates changed their barriers by about 20% of their mean, and lowered 5 by over 0.1 eV. In a small cell, VASP's HSE06 repeated 172 sums of the two relaxation energies to 0.3% of their mean in the wider gaps, and to 0.5% in the narrower. In one more it ended in another electronic state, and was 55% higher. A barrier that rests on an extended curve is rough. Searching 61 defects again, with three times the random moves, found a lower state at 7 of their 183 stable charges (4%).", "definitions": "Q is the mass-weighted distance along the straight line from the higher charge's minimum (x = 0) to the lower's (x = 1). A charge's relaxation energy is its energy at the other's structure above its own minimum. Its phonon energy is from the cell's curvature along Q about that minimum, and its Huang–Rhys factor counts the phonons in its relaxation. A barrier on the curves is the least classical energy at which the two states meet, with the carrier at its band's edge. Tunnelling or a crossing off the line can make a real activation energy far lower, and a repulsive centre's field adds to it. Marcus's is (released − λ)²/4λ, for the mean relaxation energy λ, where the two are within twofold. A capture is inverted if it releases more than the final charge's relaxation energy. Light's energies are vertical ones, between the level and that band's edge. They're given where they lie in the gap and both charges keep the carrier on the defect, and don't show that it glows. A width is at half height, for a Gaussian. It takes one vibration along the line for all those in the cell, and so is narrower than they would give wherever soft and stiff ones both take part. A cross-section is for direct capture by many phonons alone, into one final structure, and is the coefficient over √(3kT/m), with the density-of-states mass. It leaves out capture through excited or hydrogen-like states, other vibrations, Auger capture and light, so a real one can be far larger. The carrier is taken to be in its band, though many oxides trap holes by themselves. A host's atom between the sites, with an empty site beside it, has sometimes just swung aside by about 1 Å, with its bonds whole. A small v is a vacancy.", "notes_with_values_in_HSE06_unless_they_name_another_method": ["Some of these results are doubtful; see the notes after them."], "band_gap_eV": {"HSE06": 3.14, "DD-r²SCAN": 3.5, "HISS": 3.68, "r²SCAN": 2.61}, "level_above_valence_band_eV": {"HSE06": 0.96, "DD-r²SCAN": 1.01, "HISS": 1.1, "r²SCAN": 0.6}, "distance_between_the_minima_u½Å": {"HSE06": 0.85, "DD-r²SCAN": 0.69, "HISS": 0.71, "r²SCAN": 0.66}, "longest_move_of_an_atom_Å": {"HSE06": 0.07, "DD-r²SCAN": 0.06, "HISS": 0.06, "r²SCAN": 0.06}, "part_of_each_relaxation_energy_from_ions_beyond_the_cell_eV": 0.09, "states": [{"charge": 2, "net_spin_μB": 1, "structure_in_HSE06": "One As lies on a 4-fold site of Si, with 4 C at 1.88 to 1.92 Å. One C lies 0.70 Å from a 4-fold site of C, with 1 C at 1.30 Å and 2 Si at 1.84 Å. Those two atoms are 2.64 Å apart. Of the host's other atoms, these have drawn apart: Si–C from 1.89 to 2.61 Å and Si–C from 1.89 to 2.58 Å.", "relaxation_energy_eV": {"HSE06": 0.44, "DD-r²SCAN": 0.44, "HISS": 0.49, "r²SCAN": 0.39}, "phonon_energy_meV": {"HSE06": 65, "DD-r²SCAN": 80, "HISS": 82, "r²SCAN": 77}, "Huang_Rhys_factor": {"HSE06": 6.2, "DD-r²SCAN": 5.2, "HISS": 5.7, "r²SCAN": 4.7}}, {"charge": 1, "net_spin_μB": 2, "structure_in_HSE06": "One As lies on a 4-fold site of Si, with 4 C at 1.82 to 1.94 Å. One C lies 0.73 Å from a 4-fold site of C, with 1 C at 1.36 Å and 2 Si at 1.79 Å. Those two atoms are 2.63 Å apart. Of the host's other atoms, these have drawn apart: Si–C from 1.89 to 2.58 Å and Si–C from 1.89 to 2.58 Å.", "relaxation_energy_eV": {"HSE06": 0.49, "DD-r²SCAN": 0.47, "HISS": 0.52, "r²SCAN": 0.42}, "phonon_energy_meV": {"HSE06": 68, "DD-r²SCAN": 83, "HISS": 85, "r²SCAN": 81}, "Huang_Rhys_factor": {"HSE06": 6.6, "DD-r²SCAN": 5.3, "HISS": 5.8, "r²SCAN": 4.8}}], "electron_capture": {"reaction": "As_Si–C_i(+2) + e⁻ → As_Si–C_i(+1)", "centre": "attractive", "energy_released_eV": {"HSE06": 2.18, "DD-r²SCAN": 2.49, "HISS": 2.58, "r²SCAN": 2.01}, "barrier_rests_on_an_extended_curve_in": "HSE06, DD-r²SCAN, HISS and r²SCAN", "barrier_on_the_curves_eV": {"DD-r²SCAN": "over 2.5"}, "Marcus's_barrier_eV": {"HSE06": 1.58, "DD-r²SCAN": 2.26, "HISS": 2.14, "r²SCAN": 1.57}, "emitted_light_eV": {"HSE06": 1.69, "DD-r²SCAN": 2.02, "HISS": 2.06, "r²SCAN": 1.59}, "its_width_at_0_K_eV": {"HSE06": 0.46, "DD-r²SCAN": 0.48, "HISS": 0.51, "r²SCAN": 0.46}, "absorbed_light_that_frees_the_carrier_eV": {"HSE06": 2.62, "DD-r²SCAN": 2.94, "HISS": 3.07, "r²SCAN": 2.4}, "doubts_on_the_cross_section": "In HSE06 the capture releases over three times its relaxation energy, where one vibration gives far too little, and other routes usually take over. An attractive centre often captures much faster through its hydrogen-like states.", "direct_multiphonon_cross_section_at_300_K_cm²": {"HSE06": 2.1e-22, "DD-r²SCAN": 1.9e-24, "HISS": 3.9e-24, "r²SCAN": 8.6e-22}, "its_range_among_the_hybrids_in_decades": 2.0, "in_HSE06": {"coupling_eV_per_u½Å": 0.022, "coupling_taken_at": "As_Si–C_i(+1)", "Sommerfeld_factor_at_300_K": 19.0, "coefficient_at_300_K_cm³_per_s": 4.1e-15, "cross_section_cm²": {"150 K": 1.8e-22, "450 K": 5.4e-22}, "its_activation_energy_near_300_K_eV": 0.04}}, "hole_capture": {"reaction": "As_Si–C_i(+1) + h⁺ → As_Si–C_i(+2)", "centre": "repulsive", "energy_released_eV": {"HSE06": 0.96, "DD-r²SCAN": 1.01, "HISS": 1.1, "r²SCAN": 0.6}, "barrier_on_the_curves_eV": {"r²SCAN": 0.03}, "Marcus's_barrier_eV": {"HSE06": 0.13, "DD-r²SCAN": 0.17, "HISS": 0.18, "r²SCAN": 0.02}, "emitted_light_eV": {"HSE06": 0.52, "DD-r²SCAN": 0.56, "HISS": 0.61, "r²SCAN": 0.2}, "its_width_at_0_K_eV": {"HSE06": 0.41, "HISS": 0.48}, "absorbed_light_that_frees_the_carrier_eV": {"HSE06": 1.45, "DD-r²SCAN": 1.48, "HISS": 1.62, "r²SCAN": 1.02}, "direct_multiphonon_cross_section_at_300_K_cm²": {"HSE06": 3.1e-19, "DD-r²SCAN": 2.4e-19, "HISS": 2.1e-19, "r²SCAN": 2e-18}, "its_range_among_the_hybrids_in_decades": 0.2, "in_HSE06": {"coupling_eV_per_u½Å": 0.025, "coupling_taken_at": "As_Si–C_i(+2)", "Sommerfeld_factor_at_300_K": 0.0028, "coefficient_at_300_K_cm³_per_s": 2.9e-12, "cross_section_cm²": {"150 K": 4.5e-20, "450 K": 9.1e-19}, "its_activation_energy_near_300_K_eV": 0.07}}, "agreement_between_methods": {"the_level_lies": {"in the gap's lower half": "HSE06, DD-r²SCAN, HISS and r²SCAN"}, "the_lower_barrier_on_the_curves_is": {"the hole's": "HSE06, DD-r²SCAN, HISS and r²SCAN"}, "the_electron's_capture_is": {"inverted": "HSE06, DD-r²SCAN, HISS and r²SCAN"}, "the_hole's_capture_is": {"inverted": "HSE06, DD-r²SCAN, HISS and r²SCAN"}, "range_of_λ_among_the_hybrids_as_percent_of_its_mean": 10}, "atoms_in_HSE06": {"orbital_that_takes_the_carrier": "By Löwdin's projections at x = 0.5 and one k-point, which can make like atoms differ, it has 55% on C2 (mostly p) and 11% on C1 (mostly p), and 5% on the half of the atoms that is furthest from the defect.", "bonds_and_near_distances_that_change_most_Å_from_+2_to_+1": ["C2–As1 1.883 → 1.819", "C2–C1 1.300 → 1.363", "Si2–C1 1.840 → 1.786", "Si3–C2 1.850 → 1.798", "Si1–C1 1.837 → 1.786", "Si4–C6 1.896 → 1.868"], "columns": "atom | place at x = 0, in Å from the defect's middle | move to x = 1, in Å | moments at x = 0 and 1, in μB | Bader charges likewise", "nearest_atoms": ["C1 | -1.15 -0.65 -0.11 | -0.02 -0.01 0.04 | 0.42 0.56 | -1.18 -1.47", "As1 | 1.15 0.65 0.11 | -0.03 0.01 -0.03 | 0.07 0.11 | 1.47 1.51", "C2 | -0.26 -0.11 -0.89 | 0.04 0.00 0.00 | 0.10 0.53 | -0.96 -1.17", "Si1 | -0.72 -2.39 0.27 | -0.03 0.03 -0.02 | 0.04 0.10 | 2.88 2.89", "Si2 | -2.47 0.58 0.23 | 0.04 -0.03 0.03 | 0.04 0.10 | 2.88 2.89", "C3 | 2.57 -0.39 -0.55 | 0.00 0.02 0.00 | 0.02 0.03 | -2.33 -2.36", "Si3 | -0.60 -0.29 -2.70 | 0.04 -0.01 0.06 | 0.04 0.08 | 2.90 2.91", "C6 | 0.94 -1.26 -3.08 | 0.02 -0.01 -0.04 | 0.00 0.03 | -2.83 -2.86", "Si4 | 0.91 -1.26 -4.97 | 0.01 0.00 -0.01 | 0.00 0.01 | 2.86 2.87"]}, "curves_in_HSE06": {"columns": "x | Q in u½Å | the cell's energy in eV above its own minimum, of As_Si–C_i(+2) | of As_Si–C_i(+1). Brackets mark a point that the curve leaves out, as one charge's electrons are changing their state there or before it, and a dash one that wasn't obtained.", "points": ["-2.60 | -2.22 | 2.602 | –", "-1.92 | -1.64 | 1.403 | (3.095)", "-1.27 | -1.08 | 0.605 | 1.974", "-0.62 | -0.53 | 0.145 | 1.039", "0.00 | 0.00 | 0.000 | 0.400", "0.25 | 0.21 | 0.022 | 0.226", "0.50 | 0.43 | 0.089 | 0.101", "0.75 | 0.64 | 0.199 | 0.025", "1.00 | 0.85 | 0.350 | 0.000", "1.59 | 1.36 | 0.865 | 0.142", "2.20 | 1.88 | (1.639) | 0.604", "2.83 | 2.41 | – | 1.403", "3.48 | 2.97 | – | 2.603"]}, "host_crystal": {"primitive_cell_Å": ["3.0779 0.0000 0.0000", "-1.5390 2.6655 0.0000", "0.0000 0.0000 10.0772"], "supercell_matrix": [[0, 4, 0], [2, -1, -1], [-5, -2, 0]], "nearest_image_Å": 12.3, "means_over_directions_in_r²SCAN": {"optical_permittivity": 6.64, "static_permittivity": 10.0, "mean_longitudinal_optical_phonon_meV": 121}, "masses_of_one_band_and_valley_in_HSE06": {"electron": {"density_of_states": 0.35, "harmonic_mean": 0.34}, "hole": {"density_of_states": 1.6, "harmonic_mean": 0.68}}}, "notes_on_the_results": {"notes_with_values_in_HSE06_unless_they_name_another_method": ["This As_Si–C_i(+1) lies 0.08 eV above the lowest that was found at that charge, which lies on the quasi-cubic site of Si. The level between the two charges' lowest states, which needs a change of site, is at 0.89 eV from the valence band's edge.", "In the search for starts this pair at +2 and +1 lay above its separated parts at every Fermi level, so there it isn't bound, and would last only while they can't move."]}, "run_times": ["HSE06 relaxation and search for lower electronic states in our DFT code, 4 runs (161 atoms): 27 to 39 s each on one H100.", "HSE06 in our DFT code: both charges' relaxations, the points of both curves, and the searches for lower electronic states (161 atoms): 195 s on one H100.", "HSE06 relaxation of the perfect supercell, and band edges in the primitive cell, in our DFT code (160 atoms): 12 s on one H200.", "HSE06 electron–phonon couplings with the band edges in our DFT code (161 atoms): 140 s on one H100.", "DD-r²SCAN in our DFT code: both charges' relaxations, the points of both curves, and the searches for lower electronic states (161 atoms): 279 s on one H100.", "DD-r²SCAN relaxation of the perfect supercell, and band edges in the primitive cell, in our DFT code (160 atoms): 15 s on one H100.", "HISS in our DFT code: both charges' relaxations, the points of both curves, and the searches for lower electronic states (161 atoms): 270 s on one H100.", "HISS relaxation of the perfect supercell, and band edges in the primitive cell, in our DFT code (160 atoms): 33 s on one H200.", "r²SCAN in our DFT code: both charges' relaxations, the points of both curves, and the searches for lower electronic states (161 atoms): 1,170 s on 32 vCPUs (AMD EPYC 9755).", "r²SCAN relaxation of the perfect supercell, and band edges in the primitive cell, in our DFT code (160 atoms): 17 s on 32 vCPUs (AMD EPYC)."]}